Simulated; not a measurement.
{"formula": "Pu2ONBr", "space_group": "C2/m", "property": "refractive index and optical absorption", "method": {"name": "r²SCAN by independent particles, moved to HSE06's gap, without excitons, local fields, phonons or spin–orbit coupling", "program": "dft", "known_error": "In our test on PbTe, whose gap spin–orbit coupling nearly closes, this method falsely made it a solar cell of 28% efficiency."}, "notes": ["Spin–orbit coupling, which is left out, splits a partly filled f shell, and may change the gap and this spectrum markedly.", "The onsets share the error of HSE06's gap. We have no test on such magnets, and in our tests on four magnetic dioxides of actinides HSE06 missed the measured gap by 0.3 eV on average.", "The remaining notes are on the crystal's structure and ground state.", "A partly filled 5f shell has several states in r²SCAN, and a calculation can end in one that is up to 0.1 eV per atom above the lowest, with another gap and another ranking of the magnetic orders. In our tests, r²SCAN's volumes for metals with moments on plutonium ran from 6% too small to 10% too large.", "The ground state's moments on plutonium are the spins alone, without the orbital moments that spin–orbit coupling brings. The real moments on plutonium, and their order, may be quite different, and in many such metals they vanish.", "r²SCAN puts the filled 5f levels of plutonium too high and the empty ones too low, so the real gap may be much wider than r²SCAN's, as it was by 1.5 to 2 eV in our tests of three dioxides.", "r²SCAN can choose the wrong magnetic order, or give one to a crystal that really has none."], "caution": "Some of these results are doubtful; see the notes after them.", "structure": {"cell": {"a": 13.087, "b": 3.852, "c": 9.807, "beta": 123.62}, "sites": [["Pu", "4i", 0.0508, 0, 0.3009], ["Pu", "4i", 0.3451, 0, 0.9469], ["O", "4i", 0.1468, 0, 0.9157], ["N", "4i", 0.4536, 0, 0.8222], ["Br", "4i", 0.3283, 0, 0.3812]], "relaxed_in": "r²SCAN", "starting_structure": "a calculated one from the Alexandria database"}, "values": {"refractive_index_at_long_wavelengths": 2.72, "electronic_permittivity": 7.4, "refractive_index_at_589_nm": 3.38, "refractive_index_at_589_nm_by_polarisation": {"at 56° from a": 3.03, "along b": 3.35, "at 22° from c": 3.78}, "birefringence_at_long_wavelengths": 0.381, "birefringence_at_589_nm": 0.744, "abbe_number": null, "onset_of_direct_absorption_at_1_per_μm_eV": 1.97, "onset_above_band_gap_eV": 0.41, "onset_of_direct_absorption_at_10_per_μm_eV": 1.98, "direct_absorption_at_589_nm_per_μm": 25, "efficiency_of_an_ideal_solar_cell_0.5_μm_thick_by_direct_absorption_percent": 17.6}, "ground_state": {"method": "r²SCAN", "program": "dft", "energy_above_hull_meV_per_atom": 44, "magnetic_order": "antiferromagnetic", "kind_of_order_is_decided_in_this_method": false}, "notes_on_the_results": {"notes": ["Spin–orbit coupling takes much of r²SCAN's gap, so this spectrum, which lacks it, may be far from the real one.", "Every transition is moved up by 1.76 eV, which makes the least direct gap 1.97 eV, as in HSE06. The band gap in HSE06 is 1.56 eV, and without phonons nothing is absorbed between the two.", "The transition across r²SCAN's least direct gap is weak: its Kane energy 2|p|²/m is 0.01 eV, as a mean over polarisations. No transition at that point up to 3.0 eV higher has a mean Kane energy of 1 eV. But absorption is strong just above that gap, so the transition across the least direct gap doesn't describe the edge.", "The polarisations' onsets lie close together: their spread, from where one reaches 1 per μm to where all do, is 0.03 eV.", "Up to 9 eV, the mean ε₂, smoothed by 0.1 eV, has peaks of 8.8 at 2.2 eV and 3.8 at 3.9 eV.", "Light of 589 nm lies above the direct gap, so the index there is the real part of a complex one, which we haven't tested and which can change fast with the wavelength. The mean index doesn't rise from 656 nm to 486, where it is 3.65 and 2.66, so it has no Abbe number.", "Sunlight (AM1.5G) offers 27.0 mA/cm² above the band gap of 1.56 eV, of which a film 500 nm thick on a mirror, with no reflection at its front, absorbs 15.4 by direct transitions. With only the radiative loss of a perfect absorber with that gap, a film's efficiency would be 17.6%. With so indirect a gap a real film also absorbs with a phonon's help, as silicon does, and could be far more efficient. That is as uncertain as the absorption near the edge.", "The shift exceeds the gap that it corrects, so the strength of the absorption near the edge is uncertain. Where that absorption is strong, the index is uncertain too, even at long wavelengths. In a magnet one shift for all transitions is crude, and those within an ion's own shell, which colour many such crystals, are missing. With Pu, spin–orbit coupling could lower the edge by anything from almost nothing to about 1.2 eV, and no value from this spectrum is corrected for that. If p, d or f levels of Pu form a band edge, spin–orbit coupling mixes them, which can brighten a weak or forbidden transition, though not one that parity forbids. r²SCAN misplaces the f levels of Pu, so the transitions from or to them are unreliable.", "The remaining notes are on the crystal's structure and ground state.", "The magnetic order is undecided, since the lowest states are too close to rank with confidence."]}, "run_times": {"this_property": ["HSE06 single point with band energies, 2 runs (20 atoms, 24 k-points, bands at 6 k-points, spin-polarised): 27 to 32 min each on 16 vCPUs (Intel Xeon).", "PBEsol+U single point, 2 runs (20 atoms, 12 k-points, spin-polarised): 51 s to 2.3 min each on 4 vCPUs (Intel Xeon).", "PBEsol+U search for the lowest filling of the orbitals (20 atoms, 12 k-points, spin-polarised, light settings): 13 min on 4 vCPUs (Intel Xeon).", "r²SCAN single point with independent-particle optics, 2 runs (20 atoms, 225 k-points, spin-polarised): 7.8 min (1 k-point for the optics, 121 empty bands) and 41 min (175 empty bands, k·p interpolation between the k-points) on 16 vCPUs (Intel Xeon).", "Together these used 30 vCPU-hours."]}}